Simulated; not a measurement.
{"formula": "Ba2MgSi2O7", "space_group": "P-42_1m", "property": "point defect", "of": {"defect": "Li on Mg's site"}, "method": {"name": "DD-RSH-CAM supercell at one k-point, with the atoms held where r²SCAN left them after a search in PBEsol, and corrected for its size", "program": "VASP 6.6.1, with our DFT code for the band gap and the permittivities, and pydefect 0.10.1 for the correction", "known_error": "Four deep acceptors' levels were 0.4 to 1.2 eV deeper than measured."}, "notes": ["Charges from +1 to −1 were calculated, in a supercell of 48 atoms whose images lie 9.8 Å apart. There, at one mean-value k-point, away from Γ, VASP relaxed nine defect structures with PBEsol, and then, with r²SCAN, the best at each charge that the defect held. A relaxation stops, often at its first step in the second functional, once it is predicted to gain under 4 meV more in the first or 8 meV in the second, and that gain is counted. One that runs out of steps may have up to 50 meV left. The size correction (after Kumagai and Oba) uses a static permittivity of 7.4 to 8.0 by axis.", "VASP then ran DD-RSH-CAM on four of the defect's structures and on the perfect cell, with the atoms held. Those are the states that were stable in r²SCAN or might become so, and the hybrid hasn't tested any other charge. The valence-band top is the perfect cell's highest level, moved by r²SCAN's step from its k-point to the true top, and the gap of 8.5 eV is DD-RSH-CAM's by our DFT code. DD-RSH-CAM's share of exact exchange falls from 100% at short range to 36% at long range, which is the inverse of the crystal's electronic permittivity, and is half way between at 0.3 Å.", "This Li has no valence electron left to give once the defect's charge is −1, so at +1 the further holes are on the host's atoms. Only the nearest neighbours are listed, so longer bonds may be left out.", "The remaining notes are on the crystal's structure and ground state.", "The gap in r²SCAN is typically 20 to 30% too narrow, by our tests."], "caution": "Some of these results are doubtful; see the notes after them.", "structure": {"cell": {"a": 8.214, "c": 5.424}, "sites": [["Ba", "4e", 0.1648, 0.6648, 0.4899], ["Mg", "2a", 0, 0, 0], ["Si", "4e", 0.3629, 0.8629, 0.0448], ["O", "2c", 0, 0.5, 0.8616], ["O", "4e", 0.3593, 0.8593, 0.7487], ["O", "8f", 0.0778, 0.1944, 0.8226]], "relaxed_in": "r²SCAN", "starting_structure": "a calculated one from the Materials Project"}, "values": {"host_band_gap_eV": 8.54, "stable_charges": [1, 0, -1], "further_charges_may_be_stable": true, "transition_levels": [{"charges": "+1/0", "above_valence_band_eV": 1.0, "below_conduction_band_eV": 7.54}, {"charges": "0/-1", "above_valence_band_eV": 2.8, "below_conduction_band_eV": 5.74}]}, "ground_state": {"method": "r²SCAN", "program": "our DFT code", "energy_above_hull_meV_per_atom": 0, "magnetic_order": "none"}, "notes_on_the_results": {"notes": ["As the Fermi level rises through the gap, the defect's charge goes from +1 to 0, then −1. (+1/0) lies 1.00 eV above the valence-band top and 7.54 eV below the conduction-band bottom. (0/−1) lies 2.80 eV above the valence-band top and 5.74 eV below the conduction-band bottom.", "Counting from the valence-band top, the study from r²SCAN's energies, in HSE06's gap of 6.3 eV, has (0/−1) at 1.81 eV. That puts (0/−1) 4.46 eV below HSE06's conduction-band bottom. That study's energy at a charge of 0 isn't plain r²SCAN's, whose self-interaction tends to spread a carrier. The trapped hole's energy is taken from its orbital, as calculated in the same structure without that carrier.", "At a charge of −1, it has 4 O at 2.00 to 2.03 Å, where Mg had 4 O at 1.97 Å. At a charge of 0, with one unpaired electron and 83% of the atoms' spin on one O, it has 4 O at 1.93 to 2.14 Å, where Mg had 4 O at 1.97 Å. At a charge of +1, it has 4 O at 1.92 to 2.13 Å, where Mg had 4 O at 1.97 Å, and lies 0.3 Å off the site, and two O have formed a bond of 1.57 Å.", "At a charge of 0, DD-RSH-CAM leaves a force of 1.5 eV/Å, net of any in the perfect cell, on an atom, so that state might gain up to some tenths of an eV by relaxing. With self-interaction taken out, the study in r²SCAN traps a hole 1.81 eV from the valence-band top, at a charge of 0. Methods can differ by half an eV or more on such a carrier, even on one structure.", "No starting structure put a second hole into the first one's distortion, so a state with two may lie lower than any here, which would deepen its level or add one.", "In the study in r²SCAN, the last hole at a charge of +1 is bound hardly more deeply, if at all, than one that traps itself in the perfect crystal, which gains 0.83 eV with its self-interaction avoided. So it may belong or pass to the host, and that charge may not be stable. In our tests on nine oxides of Zn, Cd or main-group metals, DD-RSH-CAM's gap was always wider than the measured one, by 0.7 eV on average. So this gap may be too wide, and levels may lie nearer one edge or both than is given."]}, "run_times": {"this_property": ["Our DFT code, r²SCAN DFPT permittivity and Born charges with their ground state (24 atoms, 24 k-points, further k-points of its own for the field's response): 16 s on 16 vCPUs (AMD EPYC).", "Our DFT code, RPA@r²SCAN dielectric matrix at one q-point with its ground state (24 atoms, 2 k-points, 1,527 empty bands, 150 eV screening cutoff): 47 s on 16 vCPUs (AMD EPYC).", "Our DFT code, DD-RSH-CAM single point (24 atoms, 16 k-points): 65 s on 16 vCPUs (AMD EPYC).", "Our DFT code, DD-RSH-CAM's screened stand-in single point with band energies (24 atoms, 16 k-points, bands at 1 k-point): 82 s on 16 vCPUs (AMD EPYC).", "Our DFT code, r²SCAN single point (24 atoms, 24 k-points): 11 s on 4 vCPUs (AMD EPYC).", "Our DFT code, HSE06 single point with band energies (24 atoms, 16 k-points, bands at 1 k-point): 58 s on 16 vCPUs (AMD EPYC).", "Our DFT code, r²SCAN single point with band energies (24 atoms, 54 k-points, bands at 4 k-points): 17 s on 4 vCPUs (AMD EPYC).", "Our DFT code, r²SCAN DFPT Γ-point phonons, permittivity and Born charges with their ground state (24 atoms, 24 k-points, further k-points of its own for the field's response): 50 s on 16 vCPUs (AMD EPYC).", "pydefect, finite-size charge corrections, 13 runs: 2 s each on 4 vCPUs (AMD EPYC), summing to 26 s.", "Its runs, timed or not, include those on the perfect crystal, and the semilocal search for the defect's structures."]}}